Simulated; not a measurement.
{"formula": "BaSnSi3O9", "space_group": "P-6c2", "property": "point defect", "of": {"defect": "interstitial H"}, "method": {"name": "r²SCAN supercell at one k-point, searched from several starting structures in PBEsol, relaxed in VASP, given its energies by single points in our DFT code, corrected for its size, and set against HSE06's band edges", "program": "VASP 6.6.1 for the supercells' structures, with our DFT code for their energies, our DFT code for the band edges and the permittivity, and pydefect 0.10.1 for the correction", "known_error": "Hydrogen's levels were 0.07 eV from measured ones on average in eight semiconductors, though in wide gaps it came out deep where a shallow state is also seen; formation energies were 0.5 eV off for Schottky and Frenkel pairs, nearly all in halides, and a like calculation of neutral oxygen vacancies was 0.8 eV off. All those tests but the oxygen vacancies' had VASP's energies for the supercells, and not our DFT code's. The cells weren't relaxed again in our DFT code, which would usually change the energies only slightly."}, "notes": ["Charges from +1 to −1 were calculated, in a supercell of 84 atoms whose images lie 9.9 Å apart. There, at one mean-value k-point, away from Γ, VASP relaxed twelve defect structures with PBEsol, and then, with r²SCAN, the best at each charge that the defect held. A relaxation stops, often at its first step in the second functional, once it is predicted to gain under 4 meV more in the first or 8 meV in the second, and that gain is counted. One that runs out of steps may have up to 50 meV left. The size correction (after Kumagai and Oba) uses a static permittivity of 7.2 to 8.1 by axis.", "Only its likeliest places were calculated, so a lower one may have been missed. Only the nearest neighbours are listed, so longer bonds may be left out. HSE06 often makes so wide a gap too narrow, by a few tenths of an eV or, in the widest, by over 2 eV, so levels may lie further from one edge or both than is given, and one just inside the true gap may be missed. The edges' error also passes into the formation energies of charged states, and of those with a shallow or localised carrier.", "The remaining notes are on the crystal's structure and ground state.", "The gap in r²SCAN is typically 20 to 30% too narrow, by our tests."], "caution": "Some of these results are doubtful; see the notes after them.", "structure": {"cell": {"a": 6.753, "c": 9.888}, "sites": [["Ba", "2a", 0, 0, 0], ["Sn", "2c", "1/3", "2/3", 0], ["Si", "6k", 0.4479, 0.0503, 0.25], ["O", "6k", 0.4173, 0.2774, 0.25], ["O", "12l", 0.0873, 0.41, 0.1144]], "relaxed_in": "r²SCAN", "starting_structure": "a measured one from the Crystallography Open Database"}, "values": {"host_band_gap_eV": 5.8, "stable_charges": [1, -1], "further_charges_may_be_stable": true, "transition_levels": [{"charges": "+1/-1", "above_valence_band_eV": 4.25, "below_conduction_band_eV": 1.55}], "formation_energy_with_fermi_level_at_valence_band_top_eV": {"+1": -1.96, "-1": 6.54}, "formation_energy_with_fermi_level_in_mid_gap_eV": 0.94, "growth_for_these_energies": {"favours_the_defect": "most", "chemical_potentials_from_elements_at_0_K_eV": {"H": -0.71}, "in_equilibrium_with": ["H₂ gas at 1000 K and 1 bar"]}}, "ground_state": {"method": "r²SCAN", "program": "our DFT code", "energy_above_hull_meV_per_atom": 0, "magnetic_order": "none"}, "notes_on_the_results": {"notes": ["Aligned by the mean electrostatic potential, HSE06's valence-band top lies 0.86 eV below r²SCAN's, and its conduction-band bottom 0.29 eV above r²SCAN's, whose gap is 4.65 eV with the supercell's settings. These values leave out spin–orbit coupling, which hardly changes the ground state's gap. Unless it is said below, a deep level stays put while those edges move, so its depth changes by that edge's shift.", "The formation energies and levels are from single points in our DFT code with r²SCAN, at the same k-point, on the structures that VASP relaxed: the perfect cell's and the defect's at charges of +1, 0 and −1, and also as the trapped electron distorts it. The elements' energies are our DFT code's too, as the chemical potentials are. The structures, the spins, the orbitals that decide which states count and the relaxation that follows a capture are VASP's. So are r²SCAN's own gap and band edges above.", "The level (+1/−1) takes more than one electron at once, but there the charge 0 lies 0.06 eV higher with its electron self-trapped (and its self-interaction taken out), so near that a negative U isn't shown.", "At a charge of +1, it has 1 O at 1.03 Å. At a charge of −1, it has 2 Ba at 2.36 Å, 3 O at 2.57 Å and 3 Si at 2.84 Å.", "The following capture's numbers are only for information, and aren't settled, since one of its two states is never stable. At a charge of 0 the defect can capture a hole from the valence-band top, which frees 4.31 eV. The atoms then move, by 4.2 amu^½ Å in mass-weighted distance, and give 1.89 eV to phonons, so the emission peaks at 2.42 eV. Of that relaxation, 0.38 eV is the correction for the cell's size, mostly for the ions' polarisation beyond it. The motion and its forces are only those within the cell. By the forces that set off that motion, the phonons' mean energy is 66 meV, and so the Huang–Rhys factor is 29. That makes the band 0.83 eV wide at half its height in the cold, and 0.90 eV at 300 K. The two states' parabolas cross 0.77 eV up, which is the classical barrier to capture without light. Any error in HSE06's gap passes into these energies. This capture is at the level (+1/0), 4.31 eV above the valence-band top and 1.49 eV below the conduction-band bottom. That isn't among the levels above, since the state at a charge of 0 misses being stable by 0.06 eV where it comes nearest. In that state the electron traps itself. 47% of its orbital is on one Sn, with 42% in all on five O nearby. The Sn's 6 bonds to O, of 2.00 to 2.24 Å, lengthen by between 0.05 and 0.39 Å.", "With the Fermi level at the valence-band top, the formation energy is 2.35 eV at a charge of 0. By these runs that charge is never stable.", "H₂ is taken as no richer than at 1000 K and 1 bar, and all else is at 0 K. Steam and hydrogen's other gaseous compounds are counted only as solids at 0 K, so in a crystal that hydrogen reduces easily the true formation energy is higher. With the Fermi level less than 1.96 eV above the valence-band top its energy is below zero, so it would form until it had pushed the Fermi level back."]}, "run_times": {"this_property": ["Our DFT code, r²SCAN single point (28 atoms, 48 k-points): 6 s on 16 vCPUs (AMD EPYC).", "Our DFT code, r²SCAN single point, 5 runs (1 k-point): from 24 s (84 atoms) to 48 s (85 atoms, spin-polarised) on 4 vCPUs (Intel Xeon), summing to 2.5 min.", "Our DFT code, HSE06 single point with band energies (28 atoms, 18 k-points, bands at 1 k-point): 85 s on 16 vCPUs (AMD EPYC).", "Our DFT code, r²SCAN single point with band energies, 2 runs (28 atoms, 75 k-points): 21 s (bands at 4 k-points) and 54 s (bands at 13 k-points) on 4 vCPUs.", "Our DFT code, r²SCAN DFPT Γ-point phonons, permittivity and Born charges with their ground state (28 atoms, 48 k-points, further k-points of its own for the field's response): 3.0 min on 4 vCPUs (AMD EPYC 9R45).", "pydefect, finite-size charge corrections, 17 runs: 2 to 5 s each on 4 vCPUs (AMD EPYC), summing to 54 s.", "Its runs, timed or not, include those on the perfect crystal, and any on an element, but not those behind its hull of competing phases."]}}